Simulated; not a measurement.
{"formula": "HoFeO3", "space_group": "Pnma", "property": "relaxed structure and formation energy", "method": {"name": "r²SCAN+U (U = 2.5 eV on Fe)", "program": "our DFT code", "known_error": "On oxides and halides with a U in our tests, it missed measured formation enthalpies by 0.03 eV per atom and volumes by 1% on average. Its competing phases and elements may have used any of our builds. Put on one zero, their energies agreed within 0.13 meV per atom in nine of ten, but about one magnetic run in fifty ended in another state."}, "notes": ["A learned potential took the relaxation's first steps, and DFT finished it. No distortion of lower symmetry was looked for, except any that an order of spins or orbitals brings, so the crystal may be unstable against one.", "The hull is built from a list of measured and predicted phases of these elements, in the same method. Most of those were relaxed by a learned potential and then loosely by DFT, which in a few left the potential's cell as it was.", "The energies of the metals with a U, and of O₂, F₂ and Cl₂, each have a shift that is fitted to measured formation enthalpies.", "A label such as O1 counts that element's sites, in the structure's order.", "The formation energy is relative to hcp Ho (taken without spin, though weak 5d moments would lower that metal by about 20 meV per atom in r²SCAN with 4f frozen), Fe's fitted energy and O₂'s fitted energy.", "Ho is calculated as trivalent, with its 4f electrons held in the core, so their moment and levels are left out. Its PAW file is pslibrary's, regenerated with an added f projector that was set by agreement with VASP.", "Holding 4f in the core leaves false steps in formation energy from one lanthanide to the next. In our tests against measurement, and relative to La₂O₃, the sesquioxides in plain r²SCAN are bound too weakly by 0.4 eV for each Pr, 0.25 for Nd and 0.1 for Sm, and too strongly by up to 0.1 for Tb to Er and 0.2 for Tm. Gd's and Lu's, with 4f in the valence, are 0.15 and 0.2 too weak on that scale. The steps are smaller in alloys. The energy above the hull mostly cancels these steps. A frozen 4f shell overstates the lanthanides' contraction. In our r²SCAN tests against measured cells, insulators' volumes were typically 2% too large with Pr or Nd and 1 to 2% too small with Dy to Tm, against 0.5% too large with Y, La or Lu.", "In our tests on oxides, the gap in r²SCAN with a U missed measured ones by 0.5 eV on average, and was about as often too wide as too narrow.", "r²SCAN+U can choose the wrong magnetic order, or give one to a crystal that really has none."], "values": {"formation_energy_eV_per_atom": -2.91, "energy_above_hull_meV_per_atom": 0, "band_gap_eV": 2.69, "gap_is_direct": true, "least_direct_gap_eV": 2.69, "density_g_per_cm3": 8.01, "volume_Å3_per_atom": 11.15, "magnetic_order_without_4f_moments": "antiferromagnetic", "kind_of_order_is_decided_in_this_method": true, "net_moment_without_4f_moments_μB_per_formula_unit": 0.0, "dimensions_of_bonding": 3, "is_polar": false, "nearest_neighbours_Å": {"Fe–O": 2.0, "Ho–O": 2.21}, "neighbours": {"Ho": "8 O at 2.21 to 2.70 Å [1 more O at 3.19 Å]", "Fe": "6 O (2 at 2.00, 2 at 2.01 and 2 at 2.03 Å) [FeO₆ octahedron]", "O1": "2 Fe at 2.01 Å (142° apart) and 2 Ho at 2.21 and 2.28 Å", "O2": "2 Fe at 2.00 and 2.03 Å (144° apart) and 3 Ho (1 at 2.26, 1 at 2.47 and 1 at 2.70 Å)"}, "shortest_distances_of_other_pairs_Å": {"Ho–Fe": 3.06, "Ho–Ho": 3.69, "Fe–Fe": 3.8}, "lowest_mixture_of_other_formulas": [{"formula": "Ho3Fe5O12", "space_group": "Ia-3d", "share_of_atoms": 0.8, "formation_energy_eV_per_atom": -2.608, "structure_is_from": "the Materials Project"}, {"formula": "Ho2O3", "space_group": "Ia-3", "share_of_atoms": 0.2, "formation_energy_eV_per_atom": -4.035, "structure_is_from": "the Materials Project"}], "energy_above_that_mixture_meV_per_atom": -16}, "measured": ["Measured at an unlisted temperature: a = 5.591 Å, b = 7.602 Å and c = 5.278 Å (Marezio et al., Acta Crystallographica B 26, 2008, 1970; COD 2107086). The relaxed volume is 0.6% smaller. In the measured cell, the relaxed fractional coordinates put every atom within 0.05 Å of its measured place.", "The measured optical gap is 2.07 eV, taking the gap as direct, at room temperature, from a Tauc plot of absorbance, on a polycrystal, taken here to be of the form with space group Pnma (Kotnana and Jammalamadaka, arXiv:1606.01698, 2016). The calculation holds the 4f electrons of Ho in the core, and so leaves out their levels, which may set a measured gap.", "The measured magnetic order of its Fe atoms is antiferromagnetic, in a G-type pattern, at 2.5 K, by neutron diffraction, on a single crystal (Chatterji et al., arXiv:1604.08349, 2016).", "The measured Néel temperature of its Fe atoms is about 647 K, from the magnetisation, on a single crystal (Ovsianikov et al., arXiv:2109.06720, 2021).", "The measured direction of the moments of its Fe atoms is along the 7.6 Å axis, at 2.5 K, by neutron diffraction, on a single crystal (Chatterji et al., arXiv:1604.08349, 2016).", "A real order can be non-collinear, or repeat over a longer distance than any of the few arrangements that are calculated.", "Measured: band gap 2.07 eV (orthorhombic GdFeO3-type perovskite, powder, 300 K, UV-Vis-NIR absorption).", "Measured: density 7.96 g/cm³ (orthorhombic perovskite).", "Measured: density 7.956 g/cm³ (single crystal, X-ray density, X-ray diffraction).", "Measured: formation enthalpy -1389 kJ/mol (compiled experimental thermochemistry).", "Measured: formation enthalpy -1389 kJ/mol, or -2.879 eV/atom (compiled experimental thermochemistry).", "Measured: volume 11.22 Å³/atom (diffraction)."], "structure": {"cell": {"a": 5.587, "b": 7.601, "c": 5.25}, "sites": [["Ho", "4c", 0.0707, 0.25, 0.4795], ["Fe", "4a", 0, 0, 0], ["O", "4c", 0.4574, 0.25, 0.6166], ["O", "8d", 0.1948, 0.5597, 0.6917]], "relaxed_in": "r²SCAN+U (U = 2.5 eV on Fe)", "before_relaxation": {"source": "a measured one from the Crystallography Open Database", "space_group": "Pnma", "cell": {"a": 5.591, "b": 7.602, "c": 5.278}, "sites": [["Ho", "4c", 0.068, 0.25, 0.4822], ["Fe", "4a", 0, 0, 0], ["O", "4c", 0.4605, 0.25, 0.6091], ["O", "8d", 0.1948, 0.556, 0.6924]]}}, "notes_on_the_results": {"notes": ["Through its 8 O, Ho shares faces with 2 Fe, edges with 4 Ho and 4 Fe, and corners with 6 Ho and 2 Fe. Through its 6 O, Fe shares faces with 2 Ho, edges with 4 Ho, and corners with 2 Ho and 6 Fe (Fe–O–Fe 142 to 144°).", "Another structure of this formula, one built by analogy in space group P6_3cm, lies 19 meV per atom above the crystal.", "The relaxed crystal is itself among the listed phases, one from the Materials Project, and the Materials Project or the COD lists a sample in its space group.", "Occupations of the d shells' natural orbitals, out of 1 for each spin, with U = 2.5 eV on Fe: Fe, majority 1.00 × 3, 0.99 × 2 and minority 0.28, 0.27, 0.10, 0.09 × 2.", "The band gap is direct, at the zone-boundary point k = (0, 0.5, 0.5). Here k is in the reciprocal axes of the conventional cell."]}, "run_times": {"relaxation_and_ground_state": ["The learned potential PET-OMat, first guess at the structure, which DFT may not use (20 atoms): 7 s on 4 vCPUs (AMD EPYC).", "Our DFT code, r²SCAN+U single point, 15 runs (20 atoms): from 10 s (54 k-points, light settings) to 31 s (54 k-points, spin-polarised) on 4 vCPUs (AMD EPYC), summing to 5.0 min.", "Our DFT code, r²SCAN+U single point, 15 runs (spin-polarised): from 10 s (20 atoms, 54 k-points, light settings) to 49 s (40 atoms, 24 k-points, light settings) on 16 vCPUs, summing to 5.1 min.", "Our DFT code, r²SCAN+U relaxation, 3 runs (20 atoms, spin-polarised): from 14 s (54 k-points, 6 steps) to 63 s (200 k-points, 10 steps) on 16 vCPUs (AMD EPYC), summing to 93 s.", "Our DFT code, r²SCAN+U search for the lowest filling of the orbitals (20 atoms, 18 k-points, spin-polarised, light settings): 32 s on 4 vCPUs (AMD EPYC).", "Our DFT code, r²SCAN+U single point with band energies, 2 runs (20 atoms, 180 k-points, spin-polarised): 18 s (bands at 5 k-points) and 32 s (bands at 102 k-points) on 16 vCPUs (AMD EPYC).", "Together these used 2.4 vCPU-hours."]}}